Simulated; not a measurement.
{"formula": "Sc2CSe", "space_group": "R-3m", "property": "orbital make-up of the electronic states", "method": {"name": "r²SCAN, with Löwdin's projections of the states", "program": "our DFT code", "known_error": "In our tests on 61 crystals, our DFT code and VASP agreed within 0.05 eV on a centre and 1 point on a share nine times in ten, but another choice of orbitals often changes a share by 10 to 60% of itself, and typically moves a centre by 0.1 eV, or by 0.3 for an early metal's d and 0.7 for a metal's p."}, "notes": ["Our DFT code projects the states on free atoms' orbitals, made orthogonal by Löwdin's method, and our own script averages over energy, so counts and shares are approximate.", "A shell's centre is the mean energy of the middle 80% of its filled states, over all its element's atoms, and its marks are the means around their 10% and 90% points. Its count includes its share of the bonds, so a formally empty shell has one too.", "Energies are from the Fermi level, and states are counted down to −17 eV. A shell may have gaps between its marks, so its centre is a mean and needn't be a level. Weight in a distant band can pull a mark far out, and the centre too.", "Densities of states are of both spins, and are converged to about 5%, except beside narrow peaks and in dips. Those at the Fermi level are averaged over about 0.1 eV, so beside a steep edge they take in its tail.", "The rest of the states lies in shells that aren't named, such as most elements' outer s, or in no orbital, as between the atoms. Most metals' empty p shells aren't projected on, so their neighbours' counts and shares take in part of that weight.", "The d shell of Sc is wide enough to take in part of the neighbours' states, so its weight in the filled states and at the Fermi level can be too high.", "These states are calculated without spin–orbit coupling, which would split Se 4p."], "caution": "The crystal's structure or ground state is in some doubt; see the notes after the results.", "values": {"filled_shells": {"Sc 3d": {"electrons_per_atom": 1.7, "centre_eV": null, "lower_mark_eV": null, "upper_mark_eV": -1.2}, "C 2p": {"electrons_per_atom": 3.6, "centre_eV": -1.76, "lower_mark_eV": -3.1, "upper_mark_eV": -1.1}, "Se 4p": {"electrons_per_atom": 4.8, "centre_eV": -3.6, "lower_mark_eV": -5.2, "upper_mark_eV": -1.6}}, "states_at_the_fermi_level_per_eV_per_atom": 0.05, "mean_states_per_eV_per_atom_in_ranges_from_the_fermi_level": {"−1.5 to 0 eV": 0.49, "−0.3 to 0 eV": 0.036, "0 to 0.3 eV": 0.064, "0 to 1.5 eV": 0.24}, "shares_at_the_fermi_level_percent": {"Sc 3d": 61, "Se 4p": 21, "C 2p": 14, "the rest": 3}, "states_at_the_fermi_level_per_eV_per_atom_of_its_element": {"Sc 3d": 0.062, "C 2p": 0.029, "Se 4p": 0.043}}, "structure": {"cell": {"a": 3.509, "c": 18.384}, "sites": [["Sc", "6c", 0, 0, 0.2675], ["C", "3a", 0, 0, 0], ["Se", "3b", 0, 0, 0.5]], "relaxed_in": "r²SCAN", "starting_structure": "a calculated one from the Alexandria database"}, "ground_state": {"method": "r²SCAN", "program": "our DFT code", "energy_above_hull_meV_per_atom": 7, "magnetic_order": "none"}, "notes_on_the_results": {"notes": ["Part of Sc 3d lies far down, among the s bands, which pull its lower mark down to −8.4 eV, and can pull its centre too, which comes out at −2.73 eV, so neither is given as a value.", "Within 1.5 eV of the Fermi level the density of states, per eV and atom and averaged over about 0.1 eV, is highest (1.75) at −1.35 eV. It stays above half of that from −1.63 to −1.18 eV, which reaches beyond those 1.5 eV. Within 1.5 eV of the Fermi level it is lowest (0.034) at −0.15 eV.", "The remaining notes are on the crystal's structure and ground state.", "The crystal lies 7 meV per atom above another structure of this formula, one from OQMD in space group P6_3/mmc."]}, "run_times": {"this_property": ["Our DFT code, r²SCAN single point with density of states (4 atoms, 12×12×12 k-mesh, 22×22×22 k-mesh for the density of states): 10 s on 16 vCPUs (AMD EPYC)."]}}